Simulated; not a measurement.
{"formula": "Gd2ReB6", "space_group": "Pbam", "property": "relaxed structure and formation energy", "method": {"name": "r²SCAN", "program": "dft", "known_error": "On alloys and other crystals with few anions or none in our tests, it missed measured formation enthalpies by 0.05 eV per atom and volumes by 1.5% on average. Its competing phases and elements may have used any of our builds. Put on one zero, their energies agreed within 0.13 meV per atom in nine of ten, but about one magnetic run in fifty ended in another state."}, "notes": ["A learned potential took the relaxation's first steps, and DFT finished it. No distortion of lower symmetry was looked for, except any that an order of spins or orbitals brings, so the crystal may be unstable against one.", "The values with spin–orbit coupling rest on a further run, with no atom moved and the spins started along c. All the others leave it out.", "The hull is built from a list of measured and predicted phases of these elements, in the same method. Most of those were relaxed by a learned potential and then loosely by DFT, which in a few left the potential's cell as it was.", "In our tests the cohesive energies of 22 transition metals missed by 0.4 eV per atom on average, and a compound carries its elements' errors in proportion.", "The states at the Fermi level are averaged over about 0.1 eV.", "A label such as Gd1 counts that element's sites, in the structure's order.", "The formation energy is relative to ferromagnetic hcp Gd, hcp Re and α-rhombohedral B.", "Our list of phases has no other structure of this formula, so none was compared.", "r²SCAN can choose the wrong magnetic order in a metal."], "caution": "Some of these results are doubtful; see the notes after them.", "values": {"formation_energy_eV_per_atom": -0.608, "energy_above_hull_meV_per_atom": 0, "cohesive_energy_eV_per_atom": 6.47, "band_gap_eV": 0.0, "states_at_fermi_level_per_eV_per_atom": 0.23, "unenhanced_sommerfeld_coefficient_mJ_per_K2_per_mol_of_atoms": 0.54, "density_g_per_cm3": 9.45, "volume_Å3_per_atom": 11.04, "magnetic_order": "ferromagnetic", "kind_of_order_is_decided_in_this_method": false, "net_moment_μB_per_formula_unit": 13.88, "formation_energy_with_spin_orbit_eV_per_atom": -0.604, "band_gap_with_spin_orbit_eV": 0.0, "states_at_fermi_level_with_spin_orbit_per_eV_per_atom": 0.22, "dimensions_of_bonding": 3, "is_polar": false, "nearest_neighbours_Å": {"B–B": 1.73, "Re–B": 2.37, "Gd–B": 2.62}, "neighbours": {"Gd1": "12 B at 2.62 to 2.65 Å, 2 Re at 2.86 Å and 6 Gd at 3.20 to 3.71 Å", "Gd2": "14 B at 2.78 to 2.85 Å, 3 Re (1 at 3.09, 1 at 3.10 and 1 at 3.22 Å) and 6 Gd at 3.47 to 3.81 Å", "Re": "10 B at 2.37 to 2.42 Å and 5 Gd at 2.86 to 3.22 Å", "B1, B2, B5 and B6": "3 B at 1.73 to 1.89 Å, 2 Re at 2.37 to 2.41 Å and 4 Gd at 2.62 to 2.82 Å", "B3": "3 B (1 at 1.86, 1 at 1.89 and 1 at 1.98 Å) and 6 Gd (2 at 2.64, 2 at 2.65 and 2 at 2.85 Å)", "B4": "3 B (1 at 1.73, 1 at 1.80 and 1 at 1.86 Å), 2 Re at 2.42 Å and 4 Gd (2 at 2.63 and 2 at 2.83 Å)"}, "shortest_distances_of_other_pairs_Å": {"Re–Re": 3.71}, "lowest_mixture_of_other_formulas": [{"formula": "GdReB4", "space_group": "Pbam", "share_of_atoms": 0.5, "formation_energy_eV_per_atom": -0.604, "structure_is_from": "the Materials Project"}, {"formula": "Gd3ReB7", "space_group": "Cmcm", "share_of_atoms": 0.306, "formation_energy_eV_per_atom": -0.595, "structure_is_from": "the Materials Project"}, {"formula": "Gd2B5", "space_group": "P2_1/c", "share_of_atoms": 0.194, "formation_energy_eV_per_atom": -0.624, "structure_is_from": "the Materials Project"}], "energy_above_that_mixture_meV_per_atom": -3}, "structure": {"cell": {"a": 9.222, "b": 11.602, "c": 3.714}, "sites": [["Gd", "4g", 0.0574, 0.1301, 0], ["Gd", "4g", 0.1757, 0.414, 0], ["Re", "4g", 0.1384, 0.6792, 0], ["B", "4h", 0.0162, 0.2882, 0.5], ["B", "4h", 0.0536, 0.5677, 0.5], ["B", "4h", 0.1014, 0.9716, 0.5], ["B", "4h", 0.1311, 0.8134, 0.5], ["B", "4h", 0.2094, 0.2343, 0.5], ["B", "4h", 0.2476, 0.5822, 0.5]], "relaxed_in": "r²SCAN", "before_relaxation": {"source": "a calculated one from the Open Quantum Materials Database", "space_group": "Pbam", "cell": {"a": 9.223, "b": 11.61, "c": 3.712}, "sites": [["Gd", "4g", 0.0573, 0.1303, 0], ["Gd", "4g", 0.1763, 0.414, 0], ["Re", "4g", 0.1382, 0.6791, 0], ["B", "4h", 0.0166, 0.2883, 0.5], ["B", "4h", 0.0534, 0.5674, 0.5], ["B", "4h", 0.1009, 0.9718, 0.5], ["B", "4h", 0.1311, 0.8137, 0.5], ["B", "4h", 0.209, 0.2345, 0.5], ["B", "4h", 0.248, 0.582, 0.5]]}}, "notes_on_the_results": {"notes": ["The relaxed crystal is itself among the listed phases, one built by analogy with a form of Tb₂ReB₆.", "The magnetic order is undecided, since the lowest states are too close to rank with confidence."]}, "run_times": {"relaxation_and_ground_state": ["The learned potential PET-OMat, first guess at the structure, which DFT may not use (36 atoms): 10 s on 4 vCPUs (AMD EPYC).", "r²SCAN single point (36 atoms, 24 k-points, spin-polarised): 55 s on 4 vCPUs (AMD EPYC).", "r²SCAN single point, 57 runs (spin-polarised): from 23 s (36 atoms, 144 k-points, light settings) to 1.8 min (36 atoms, 240 k-points) on 16 vCPUs (AMD EPYC), summing to 42 min.", "r²SCAN relaxation, 2 runs (spin-polarised): 62 s (36 atoms, 108 k-points, 6 steps) and 90 s (72 atoms, 120 k-points, 5 steps) on 16 vCPUs (AMD EPYC).", "r²SCAN single point with band energies (36 atoms, 240 k-points, bands at 117 k-points, spin-polarised): 89 s on 16 vCPUs (AMD EPYC).", "r²SCAN single point with density of states (36 atoms, 48 k-points, 384-point k-mesh for the density of states, spin-polarised): 47 s on 16 vCPUs (AMD EPYC).", "r²SCAN+SOC single point with density of states (36 atoms, 48 k-points, 384-point k-mesh for the density of states): 2.2 min on 16 vCPUs (AMD EPYC).", "Together these used 13 vCPU-hours."]}}